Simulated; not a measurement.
{"formula": "K3CaMg2H9", "space_group": "P-3m1", "property": "electric field gradients and quadrupole couplings", "method": {"name": "r²SCAN", "program": "dft", "known_error": "In our tests on 74 crystals, 83 quadrupole couplings of various elements lay typically 10% from the measured ones, and within 25% four times in five, though small ones can be far off."}, "notes": ["The gradients are for atoms at rest. Vzz is the tensor's principal value of largest size. A coupling is the size of eQVzz/h, for the isotope's tabulated quadrupole moment Q (Stone, IAEA, INDC(NDS)-0833, 2021). A site's number counts its element's sites in the structure's order.", "Our tests had no ²H.", "The remaining notes are on the crystal's structure and ground state.", "The gap in r²SCAN is typically 20 to 30% too narrow, by our tests."], "structure": {"cell": {"a": 5.842, "c": 7.199}, "sites": [["K", "1a", 0, 0, 0], ["K", "2d", "1/3", "2/3", 0.3213], ["Ca", "1b", 0, 0, 0.5], ["Mg", "2d", "1/3", "2/3", 0.8389], ["H", "3e", 0.5, 0, 0], ["H", "6i", 0.1758, 0.8242, 0.6819]], "relaxed_in": "r²SCAN", "starting_structure": "a calculated one from the Alexandria database"}, "values": {"sites": {"K1": {"Vzz_1e21_V_per_m2": 0.65, "asymmetry": 0.0, "isotope": "39K", "quadrupole_coupling_size_MHz": 0.942, "highest_NQR_line_MHz": 0.471}, "K2": {"Vzz_1e21_V_per_m2": -0.176, "asymmetry": 0.0, "isotope": "39K", "quadrupole_coupling_size_MHz": 0.256, "highest_NQR_line_MHz": 0.128}, "Ca": {"Vzz_1e21_V_per_m2": -0.42, "asymmetry": 0.0, "isotope": "43Ca", "quadrupole_coupling_size_MHz": 0.419, "highest_NQR_line_MHz": 0.09}, "Mg": {"Vzz_1e21_V_per_m2": 0.075, "asymmetry": 0.0, "Vzz_axis": "along c", "isotope": "25Mg", "quadrupole_coupling_size_MHz": 0.359, "highest_NQR_line_MHz": 0.108}, "H1": {"Vzz_1e21_V_per_m2": 0.45, "asymmetry": 0.04, "isotope": "2H", "quadrupole_coupling_size_MHz": 0.031, "highest_NQR_line_MHz": 0.024}, "H2": {"Vzz_1e21_V_per_m2": 0.55, "asymmetry": 0.02, "isotope": "2H", "quadrupole_coupling_size_MHz": 0.038, "highest_NQR_line_MHz": 0.029}}}, "ground_state": {"method": "r²SCAN", "program": "dft", "energy_above_hull_meV_per_atom": 25, "magnetic_order": "none"}, "run_times": {"this_property": ["r²SCAN single point with electric field gradients (15 atoms, 243 k-points): 5 s on 4 vCPUs (Intel Xeon)."]}}